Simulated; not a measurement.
{"formula": "Rb2ZrMo3O12", "space_group": "C2/c", "property": "effective masses", "method": {"name": "r²SCAN without spin–orbit coupling or phonons, as the bare bands' conductivity masses, averaged over each edge's carriers at 300 K", "program": "The DFT code and BoltzTraP2 26.3.1", "known_error": "We have no test on bands as narrow as its holes', whose masses depend strongly on the functional, and whose real carriers often hop as small polarons, while in our tests the electrons' masses of 12 semiconductors were 8% off HSE06's."}, "notes": ["A carrier's mass is the harmonic mean over directions.", "The distance to the next band is the least at one k-point, among the states within 0.1 eV of the edge.", "A density-of-states mass gives the effective density of states at 300 K, and can lie under the conductivity mass where a band isn't parabolic.", "Values are capped at 50 mₑ. A heavier mass is only rough, and the interpolation's noise can make it far too light.", "Coordinates of k are in the reciprocal axes of the conventional cell.", "The remaining notes are on the crystal's structure and ground state.", "In a wide-gap oxide of Ti, V, Nb, Ta, Mo or W, the gap in r²SCAN is typically 0 to 15% below the measured edge of absorption, by our tests."], "structure": {"cell": {"a": 18.729, "b": 6.856, "c": 10.695, "beta": 105.46}, "sites": [["Rb", "8f", 0.166, 0.4519, 0.0571], ["Zr", "4a", 0, 0, 0], ["Mo", "4e", 0, 0.6083, 0.25], ["Mo", "8f", 0.1368, 0.1038, 0.3271], ["O", "8f", 0.0202, 0.2435, 0.8955], ["O", "8f", 0.0759, 0.4639, 0.2538], ["O", "8f", 0.078, 0.1592, 0.4342], ["O", "8f", 0.0858, 0.0824, 0.1568], ["O", "8f", 0.1754, 0.1215, 0.8746], ["O", "8f", 0.211, 0.2607, 0.3475]], "relaxed_in": "r²SCAN", "starting_structure": "a calculated one from the Materials Cloud three-dimensional crystals database, as copied in the data set Massive Atomic Diversity"}, "values": {"electron_mass_mₑ": 2.1, "electron_masses_by_direction_mₑ": {"along c": 0.95, "along b": 2.8, "normal to the bc plane": "over 50"}, "electron_density_of_states_mass_mₑ": 3.3, "effective_density_of_conduction_states_at_300_K_per_cm3": 1.5e+20, "conduction_bottom_at": "Γ", "distance_to_the_next_conduction_band_eV": 0.07, "hole_mass_mₑ": 22, "hole_masses_by_direction_mₑ": {"along b": 12, "at 15° from a": 33, "at 15° from the normal to the ab plane": 41}, "hole_density_of_states_mass_mₑ": 13, "effective_density_of_valence_states_at_300_K_per_cm3": 1.1e+21, "valence_top_at": "zone-boundary point k = (1, 0, 0)", "distance_to_the_next_valence_band_eV": 0.0}, "ground_state": {"method": "r²SCAN", "program": "dft", "energy_above_hull_meV_per_atom": 4, "magnetic_order": "none"}, "notes_on_the_results": {"notes": ["The conduction band comes within 0.02 eV of its bottom at the zone-boundary point k = (1, 0, 0) too.", "Electrons, whose edge lies at Γ: 0.95 mₑ along c, 2.84 along b and 160 normal to the bc plane, with a harmonic mean of 2.12. Their band comes within 0.02 eV of that edge at the zone-boundary point k = (1, 0, 0), where the gap counts as direct. Their density-of-states mass, with all bands and valleys, is 3.27 mₑ. At the edge's own wavevector, the next band lies 0.14 eV higher. Among the states within 0.1 eV of the edge, that vertical distance falls to about 0.07 eV."]}, "run_times": {"this_property": ["r²SCAN single point with band energies, 5 runs (36 atoms, 16 k-points): from 14 s (bands at 31 k-points) to 2.2 min (bands at 320 k-points) on 16 vCPUs (AMD EPYC), summing to 5.0 min.", "BoltzTraP2, band interpolation and Boltzmann transport (36 atoms, 19 bands, 266 irreducible k-points): 6 s on 4 vCPUs (AMD EPYC).", "Together these used 81 vCPU-minutes."]}}